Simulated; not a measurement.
{"property": "capture of carriers at a defect's level", "host": "rhombohedral LaAlO₃", "formula": "LaAlO3", "space_group": "R-3c", "defect": "N on a site of O", "symbol": "N_O", "level": "(+1/0)", "series": ["Capture at the levels of N_O in rhombohedral LaAlO₃", "Capture at the (+1/0) level of N_O in rhombohedral LaAlO₃, alone and with a neighbouring defect", "Capture at the (+1/0) level of defects on a site of O in rhombohedral LaAlO₃", "Capture at the (+1/0) level of N on an anion's site, in several hosts"], "method": "Every value is calculated by DFT, and not measured, in our plane-wave PAW DFT code. Each is under its method's name: the screened hybrid HSE06; DD-r²SCAN, which is r²SCAN with a share of 1/ε∞ = 0.226 of unscreened exact exchange; the middle-range hybrid HISS; or plain r²SCAN, whose gap is too narrow. The cell has 160 sites, on r²SCAN's lattice, with one mean-value k-point and smooth cutoffs centred on 510 eV (HSE06 and HISS) and 540 eV (DD-r²SCAN and r²SCAN). Each charge's start came from a search of many sites, shapes and spins in r²SCAN and HSE06, on an earlier build. HSE06 relaxed those starts. To find two states that a downhill path joins, one charge's structure is then given the other charge and relaxed. Each method relaxed both states at those spins, and followed each along the line through the minima, with closed shells kept unpolarised. Lower electronic states were searched for at both minima's structures, and not at the other points. The points take a looser SCF tolerance than the default, which moved a test's energy by under 0.2 meV. Where the carrier leaves its orbital on the defect, the difference of the two curves is extended as a straight line. Levels have Kumagai and Oba's correction (Phys. Rev. B 89, 195205), and count from that method's own band edges. The ions beyond the cell are added, as a second vibration that a point charge displaces, to the relaxation energies, Huang–Rhys factors, light, barriers and cross-sections. Cross-sections follow Alkauskas, Yan and Van de Walle (Phys. Rev. B 90, 075202), on each method's anharmonic curves. All take HSE06's electron–phonon coupling with the bands within 26 meV of the edge, uncorrected for the cell's charge, and a point charge's Sommerfeld factor at HSE06's harmonic mean mass. That analysis is by our own code. There is no spin–orbit coupling, dispersion term, vibrational entropy or narrowing of the gap by vibrations.", "lab_check": {"result": "This kind missed most of the marks that were set before it was compared with measurements. Only its levels passed. The figures are HSE06's, mostly for Si, Ge and GaN, and no gate oxide or silicon nitride was checked.", "levels": "Passed in HSE06 and DD-r²SCAN, and missed in the other two. 55 of 57 were found, and missed by 0.13 eV on average (10% of the gap), and by up to 0.67. DD-r²SCAN's missed by 0.13, HISS's by 0.18 and r²SCAN's by 0.28. Differences within a host missed by 0.14 eV, which is 90% of their mean size, though those over 0.2 eV had the right sign in 93% of pairs. The only three in oxides (Ga₂O₃ and ZnO) were all about 0.4 eV too shallow (34 to 71% of their depth). HSE06's gaps of GaN and AlN are 8% too narrow, and the other hybrids' 5 to 16% too wide. Oxides' gaps may be further off.", "relaxation_energies": "Missed. 20 were too large by 0.17 eV on average (53% of the measured mean), as an offset and not a factor, and the other hybrids' were larger still. In GaN about 0.07 eV of that comes from how the measured ones are defined. Changes within a host were good to 28%, and those over 0.1 eV had the right sign in 96% of pairs. Ten phonon energies were 37% too low, largely as they leave out the ions beyond the cell.", "light": "Missed. All 16 energies were too low, by 0.45 eV on average (17%; DD-r²SCAN's missed by 12% and HISS's by 11%) and by up to 1.3 in ZnO, though changes over 0.2 eV within a host all had the right sign. Ten widths in GaN were within 11% on average, but their order was unreliable.", "cross_sections": "Missed badly. 30 of 44 got a value. The 16 that release under three times their relaxation energy were off by a median factor of 10, and by up to 10⁵. The other 14 were off by a median factor of about 6,000, and by up to 10¹⁰ or more, nearly all too low, as were all 7 at attractive centres.", "barriers": "Missed. The cross-sections' own had a value for only 11, which missed by 0.02 eV on average, or as much as their size. Of the 16 classical barriers on the curves, 8 were under 0.1 eV, and the rest were 0.12 to 2.3 eV. So a high barrier or a small cross-section here doesn't show that the real capture is slow."}, "known_error": "A random sample, of 69 levels of 25 defects, was repeated in HSE06 in a cell about twice as large, at one k-point. In gaps over 2 eV the levels moved by 0.3% of the gap on average, the relaxation energies by 1.5% of their mean and the barriers by 5% of theirs. In narrower gaps those were 1.3%, 7% and 27%, the last mostly in a few cases. Cross-sections typically moved under twofold, but at worst by over 10⁵ (in Ge). By the later, fuller set of those repeats, about one in nine distances between the minima, and one in seven Huang–Rhys factors, moved by 10% or more. Searching 26 crossings in all coordinates changed their barriers by about 20% of their mean, and lowered 5 by over 0.1 eV. In a small cell, VASP's HSE06 repeated 172 sums of the two relaxation energies to 0.3% of their mean in the wider gaps, and to 0.5% in the narrower. In one more it ended in another electronic state, and was 55% higher. A barrier that rests on an extended curve is rough. Searching 61 defects again, with three times the random moves, found a lower state at 7 of their 183 stable charges (4%).", "definitions": "Q is the mass-weighted distance along the straight line from the higher charge's minimum (x = 0) to the lower's (x = 1). A charge's relaxation energy is its energy at the other's structure above its own minimum. Its phonon energy is from the cell's curvature along Q about that minimum, and its Huang–Rhys factor counts the phonons in its relaxation. A barrier on the curves is the least classical energy at which the two states meet, with the carrier at its band's edge. Tunnelling or a crossing off the line can make a real activation energy far lower, and a repulsive centre's field adds to it. Marcus's is (released − λ)²/4λ, for the mean relaxation energy λ, where the two are within twofold. A capture is inverted if it releases more than the final charge's relaxation energy. Light's energies are vertical ones, between the level and that band's edge. They're given where they lie in the gap and both charges keep the carrier on the defect, and don't show that it glows. A width is at half height, for a Gaussian. It takes one vibration along the line for all those in the cell, and so is narrower than they would give wherever soft and stiff ones both take part. A cross-section is for direct capture by many phonons alone, into one final structure, and is the coefficient over √(3kT/m), with the density-of-states mass. It leaves out capture through excited or hydrogen-like states, other vibrations, Auger capture and light, so a real one can be far larger. The carrier is taken to be in its band, though many oxides trap holes by themselves. A host's atom between the sites, with an empty site beside it, has sometimes just swung aside by about 1 Å, with its bonds whole. A small v is a vacancy.", "notes_with_values_in_HSE06_unless_they_name_another_method": ["Some of these results are doubtful; see the notes after them."], "band_gap_eV": {"HSE06": 5.47, "DD-r²SCAN": 6.24, "HISS": 6.16, "r²SCAN": 4.39}, "level_above_valence_band_eV": {"HSE06": 1.26, "DD-r²SCAN": 1.74, "HISS": 1.78, "r²SCAN": 0.63}, "distance_between_the_minima_u½Å": {"HSE06": 2.59, "DD-r²SCAN": 2.57, "HISS": 2.65, "r²SCAN": 2.33}, "longest_move_of_an_atom_Å": {"HSE06": 0.12, "DD-r²SCAN": 0.12, "HISS": 0.13, "r²SCAN": 0.11}, "part_of_each_relaxation_energy_from_ions_beyond_the_cell_eV": 0.33, "states": [{"charge": 1, "net_spin_μB": 2, "structure_in_HSE06": "One N lies on a 6-fold site of O, with 2 Al at 1.98 Å and 2 La at 2.69 to 2.78 Å.", "relaxation_energy_eV": {"HSE06": 0.96, "DD-r²SCAN": 1.03, "HISS": 1.12, "r²SCAN": 0.75}, "phonon_energy_meV": {"HSE06": 29, "DD-r²SCAN": 30, "HISS": 31, "r²SCAN": 27}, "Huang_Rhys_factor": {"HSE06": 26.0, "DD-r²SCAN": 28.0, "HISS": 30.0, "r²SCAN": 20.0}}, {"charge": 0, "net_spin_μB": 1, "structure_in_HSE06": "One N lies on a 6-fold site of O, with 2 Al at 1.94 Å and 3 La at 2.55 to 2.70 Å.", "relaxation_energy_eV": {"HSE06": 1.08, "DD-r²SCAN": 1.13, "HISS": 1.21, "r²SCAN": 0.9}, "phonon_energy_meV": {"HSE06": 31, "DD-r²SCAN": 32, "HISS": 33, "r²SCAN": 30}, "Huang_Rhys_factor": {"HSE06": 29.0, "DD-r²SCAN": 29.0, "HISS": 31.0, "r²SCAN": 23.0}}], "electron_capture": {"reaction": "N_O(+1) + e⁻ → N_O(0)", "centre": "attractive", "energy_released_eV": {"HSE06": 4.2, "DD-r²SCAN": 4.51, "HISS": 4.38, "r²SCAN": 3.76}, "barrier_rests_on_an_extended_curve_in": "HSE06, DD-r²SCAN, HISS and r²SCAN", "Marcus's_barrier_eV": {"HSE06": 2.48, "DD-r²SCAN": "over 2.5", "HISS": 2.22, "r²SCAN": "over 2.5"}, "emitted_light_eV": {"HSE06": 3.12, "DD-r²SCAN": 3.37, "HISS": 3.17, "r²SCAN": 2.86}, "its_width_at_0_K_eV": {"HISS": 0.54}, "absorbed_light_that_frees_the_carrier_eV": {"HSE06": 5.16, "DD-r²SCAN": 5.54, "HISS": 5.5}, "doubts_on_the_cross_section": "In HSE06 the capture releases over three times its relaxation energy, where one vibration gives far too little, and other routes usually take over. An attractive centre often captures much faster through its hydrogen-like states.", "direct_multiphonon_cross_section_at_300_K_cm²": {"HSE06": "under 1e-24", "DD-r²SCAN": "under 1e-24", "HISS": "under 1e-24", "r²SCAN": "under 1e-24"}, "in_HSE06": {"coupling_eV_per_u½Å": 0.0058, "coupling_taken_at": "N_O(0)", "Sommerfeld_factor_at_300_K": 4.6}}, "hole_capture": {"reaction": "N_O(0) + h⁺ → N_O(+1)", "centre": "neutral", "energy_released_eV": {"HSE06": 1.26, "DD-r²SCAN": 1.74, "HISS": 1.78, "r²SCAN": 0.63}, "barrier_on_the_curves_eV": {"HSE06": 0.03, "r²SCAN": 0.01}, "Marcus's_barrier_eV": {"HSE06": 0.01, "DD-r²SCAN": 0.1, "HISS": 0.08, "r²SCAN": 0.01}, "emitted_light_eV": {"HSE06": 0.3, "DD-r²SCAN": 0.7, "HISS": 0.66}, "its_width_at_0_K_eV": {"DD-r²SCAN": 0.5, "HISS": 0.51}, "absorbed_light_that_frees_the_carrier_eV": {"HSE06": 2.34, "DD-r²SCAN": 2.87, "HISS": 2.99, "r²SCAN": 1.53}, "doubts_on_the_cross_section": "In HSE06 the curves cross close to the minimum at which the coupling was taken, where a coupling that is linear in the move vanishes, so the cross-section may be off tenfold or more, mostly by being too small.", "direct_multiphonon_cross_section_at_300_K_cm²": {"HSE06": 1.3e-16, "DD-r²SCAN": 1.9e-17, "HISS": 3.2e-17}, "its_range_among_the_hybrids_in_decades": 0.8, "in_HSE06": {"coupling_eV_per_u½Å": 0.021, "coupling_taken_at": "N_O(0)", "Sommerfeld_factor_at_300_K": 1.0, "coefficient_at_300_K_cm³_per_s": 9.6e-10, "cross_section_cm²": {"150 K": 1.2e-16, "450 K": 1.4e-16}, "its_activation_energy_near_300_K_eV": 0.01}}, "agreement_between_methods": {"the_level_lies": {"in the gap's lower half": "HSE06, DD-r²SCAN, HISS and r²SCAN"}, "the_lower_barrier_on_the_curves_is": {"the hole's": "HSE06, DD-r²SCAN, HISS and r²SCAN"}, "the_electron's_capture_is": {"inverted": "HSE06, DD-r²SCAN, HISS and r²SCAN"}, "the_hole's_capture_is": {"inverted": "HSE06, DD-r²SCAN and HISS", "not inverted": "r²SCAN"}, "range_of_λ_among_the_hybrids_as_percent_of_its_mean": 13}, "atoms_in_HSE06": {"orbital_that_takes_the_carrier": "By Löwdin's projections at x = 0.5 and one k-point, which can make like atoms differ, it has 62% on N1 (mostly p) and 6% on O1 (mostly p), and 1% on the half of the atoms that is furthest from the defect.", "bonds_and_near_distances_that_change_most_Å_from_+1_to_0": ["La1–N1 2.688 → 2.554", "La3–O9 2.581 → 2.703", "La1–O10 2.712 → 2.834", "La5–O1 2.930 → 2.823", "O6–La4 2.756 → 2.653", "La3–N1 2.782 → 2.680"], "columns": "atom | place at x = 0, in Å from the defect's middle | move to x = 1, in Å | moments at x = 0 and 1, in μB | Bader charges likewise", "nearest_atoms": ["N1 | 0.00 0.00 0.00 | 0.02 0.04 0.00 | 1.32 0.67 | -1.07 -1.58", "Al1 | 1.35 -0.92 1.13 | -0.04 0.03 -0.01 | 0.03 0.02 | 2.58 2.58", "Al2 | -1.47 0.71 -1.12 | 0.04 -0.01 0.01 | 0.03 0.02 | 2.58 2.58", "O1 | -0.17 -1.44 2.17 | 0.05 -0.07 0.08 | 0.07 0.00 | -1.56 -1.59", "O2 | -1.17 -0.86 -2.16 | -0.01 -0.01 0.01 | 0.07 0.04 | -1.56 -1.58", "O3 | -2.65 -0.28 -0.01 | -0.07 0.02 -0.03 | 0.04 0.00 | -1.58 -1.59", "O4 | 1.08 -2.43 0.01 | -0.01 0.02 -0.01 | 0.04 0.04 | -1.58 -1.58", "O5 | 1.45 0.70 2.12 | 0.02 -0.02 0.05 | 0.05 0.03 | -1.57 -1.58", "O6 | -0.13 1.61 -2.12 | -0.05 0.04 -0.10 | 0.05 0.00 | -1.57 -1.59", "La1 | 1.34 2.33 0.00 | -0.04 -0.08 -0.03 | 0.05 0.05 | 2.19 2.17", "O7 | -1.60 2.21 0.03 | 0.00 0.02 -0.03 | 0.03 0.02 | -1.58 -1.59", "O8 | 2.71 -0.28 -0.02 | 0.07 0.00 0.04 | 0.03 0.00 | -1.58 -1.59", "La4 | -1.40 0.68 -4.38 | 0.00 0.01 0.01 | 0.00 0.00 | 2.20 2.19", "La5 | 1.28 -3.99 2.19 | -0.01 0.02 0.00 | 0.00 0.00 | 2.20 2.19", "O9 | -2.65 1.60 4.37 | -0.01 0.01 0.01 | 0.00 0.00 | -1.59 -1.59", "O10 | 2.70 4.68 0.00 | 0.01 0.03 0.01 | 0.01 0.00 | -1.59 -1.59"]}, "curves_in_HSE06": {"columns": "x | Q in u½Å | the cell's energy in eV above its own minimum, of N_O(+1) | of N_O(0). Brackets mark a point that the curve leaves out, as one charge's electrons are changing their state there or before it, and a dash one that wasn't obtained.", "points": ["-1.96 | -5.07 | 2.603 | –", "-1.44 | -3.74 | 1.403 | –", "-0.95 | -2.46 | 0.603 | –", "-0.46 | -1.20 | 0.143 | (1.475)", "0.00 | 0.00 | 0.000 | (0.751)", "0.25 | 0.65 | 0.041 | 0.426", "0.50 | 1.30 | 0.162 | 0.190", "0.75 | 1.94 | 0.360 | 0.048", "1.00 | 2.59 | 0.632 | 0.000", "1.43 | 3.70 | 1.253 | 0.142", "1.88 | 4.87 | (1.854) | 0.602", "2.34 | 6.06 | – | 1.400", "2.82 | 7.32 | – | 2.591"]}, "host_crystal": {"primitive_cell_Å": ["-2.6844 1.5498 4.3704", "-2.6844 -1.5498 -4.3704", "0.0000 -3.0997 4.3704"], "supercell_matrix": [[-1, 1, -1], [-1, 1, 3], [3, 1, -1]], "nearest_image_Å": 13.1, "means_over_directions_in_r²SCAN": {"optical_permittivity": 4.42, "static_permittivity": 27.1, "mean_longitudinal_optical_phonon_meV": 78}, "masses_of_one_band_and_valley_in_HSE06": {"electron": {"density_of_states": 0.57, "harmonic_mean": 0.56}, "hole": {"density_of_states": 2.6, "harmonic_mean": 1.6}}}, "notes_on_the_results": {"notes_with_values_in_HSE06_unless_they_name_another_method": ["N_O(+1) is never the lowest charge (a negative U), by at least 0.07 eV: +3 and 0 are equal at 1.34 eV from the valence band's edge.", "In the search for starts N_O(+1) had another spin within 0.1 eV, so its spin is undecided.", "In HSE06, DD-r²SCAN and r²SCAN the carrier changes its orbital on the defect between the minima. The curves keep to one orbital, so barriers beyond that change are less sure."]}, "run_times": ["HSE06 relaxation and search for lower electronic states in our DFT code, 3 runs (160 atoms): 29 to 37 s each on one H100.", "HSE06 in our DFT code: both charges' relaxations, the points of both curves, and the searches for lower electronic states (160 atoms): 287 s on one H100.", "HSE06 relaxation of the perfect supercell, and band edges in the primitive cell, in our DFT code (160 atoms): 13 s on one H100.", "HSE06 electron–phonon couplings with the band edges in our DFT code (160 atoms): 203 s on one H100.", "DD-r²SCAN in our DFT code: both charges' relaxations, the points of both curves, and the searches for lower electronic states (160 atoms): 359 s on one H100.", "DD-r²SCAN relaxation of the perfect supercell, and band edges in the primitive cell, in our DFT code (160 atoms): 14 s on one H100.", "HISS in our DFT code: both charges' relaxations, the points of both curves, and the searches for lower electronic states (160 atoms): 472 s on one H100.", "HISS relaxation of the perfect supercell, and band edges in the primitive cell, in our DFT code (160 atoms): 25 s on one H100.", "r²SCAN in our DFT code: both charges' relaxations, the points of both curves, and the searches for lower electronic states (160 atoms): 1,745 s on 32 vCPUs (AMD EPYC 9755).", "r²SCAN relaxation of the perfect supercell, and band edges in the primitive cell, in our DFT code (160 atoms): 40 s on 32 vCPUs (Intel Xeon)."]}